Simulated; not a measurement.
{"formula": "CsSnBrCl2", "space_group": "I4/mcm", "property": "relaxed structure and formation energy", "method": {"name": "r²SCAN+rVV10", "program": "dft"}, "notes": ["A learned potential took the relaxation's first steps, and DFT finished it. No distortion of lower symmetry was looked for, except any that an order of spins or orbitals brings, so the crystal may be unstable against one.", "The values with spin–orbit coupling rest on a further run, with no atom moved. All the others leave it out.", "The hull is built from a list of measured and predicted phases of these elements, in the same method. Most of those were relaxed by a learned potential and then loosely by DFT, which in a few left the potential's cell as it was.", "The formation energy is relative to bcc Cs, grey Sn, solid Br₂ and Cl₂ molecules.", "Our list of phases has no other structure of this formula, so none was compared.", "With spin–orbit coupling a gap in r²SCAN+rVV10 is usually too narrow, so it needn't be nearer the real one than the gap without."], "caution": "Some of these results are doubtful; see the notes after them.", "structure": {"cell": {"a": 7.668, "c": 11.733}, "sites": [["Cs", "4b", 0, 0.5, 0.25], ["Sn", "4c", 0, 0, 0], ["Br", "4a", 0, 0, 0.25], ["Cl", "8h", 0.1914, 0.6914, 0]], "relaxed_in": "r²SCAN+rVV10", "before_relaxation": {"source": "a calculated one, made by putting other elements into a structure from the Materials Project or the Crystallography Open Database and relaxing it with the learned potential PET-OMat", "space_group": "I4/mcm", "cell": {"a": 7.848, "c": 11.917}, "sites": [["Cs", "4b", 0, 0.5, 0.25], ["Sn", "4c", 0, 0, 0], ["Br", "4a", 0, 0, 0.25], ["Cl", "8h", 0.1943, 0.6943, 0]]}}, "values": {"formation_energy_eV_per_atom": -1.588, "energy_above_hull_meV_per_atom": 14, "cohesive_energy_eV_per_atom": 3.26, "band_gap_eV": 0.81, "gap_is_direct": true, "least_direct_gap_eV": 0.81, "density_g_per_cm3": 3.87, "volume_Å3_per_atom": 34.5, "magnetic_order": "none", "formation_energy_with_spin_orbit_eV_per_atom": -1.581, "band_gap_with_spin_orbit_eV": 0.69, "least_direct_gap_with_spin_orbit_eV": 0.69, "dimensions_of_bonding": 3, "is_polar": false, "nearest_neighbours_Å": {"Sn–Cl": 2.78, "Sn–Br": 2.93, "Cs–Cl": 3.59}, "neighbours": {"Cs": "4 Cl at 3.59 Å and 4 Br at 3.83 Å", "Sn": "4 Cl at 2.78 Å and 2 Br at 2.93 Å [SnCl₄Br₂ octahedron]", "Br": "2 Sn at 2.93 Å (180° apart) and 4 Cs at 3.83 Å", "Cl": "2 Sn at 2.78 Å (154° apart) and 2 Cs at 3.59 Å"}, "lowest_mixture_of_other_formulas": [{"formula": "CsSnCl3", "space_group": "P2_1/c", "share_of_atoms": 0.667, "formation_energy_eV_per_atom": -1.724, "structure_is_from": "the Materials Project"}, {"formula": "CsSn2Br5", "space_group": "I4/mcm", "share_of_atoms": 0.229, "formation_energy_eV_per_atom": -1.18, "structure_is_from": "the Materials Project"}, {"formula": "Cs4SnBr6", "space_group": "R-3c", "share_of_atoms": 0.105, "formation_energy_eV_per_atom": -1.741, "structure_is_by_analogy": true}], "energy_above_that_mixture_meV_per_atom": 14}, "measured": ["Measured on CsSnBrCl2 (alloy, Pm-3m): band gap 2.42 eV (diffuse reflectance)."], "notes_on_the_results": {"notes": ["Through its 2 Br and 4 Cl, Sn shares corners with 6 Sn (Sn–Cl/Br–Sn 154 to 180°). That count leaves out Cs.", "No moments survive from a start with parallel spins.", "The band gap is direct, at Γ.", "At its size, the gap in r²SCAN+rVV10 is typically 20 to 40% too narrow, by our tests, and can be under half the real one."], "on_the_method": {"known_error": "On compounds with a large volume per atom in our tests, it missed measured formation enthalpies by 0.06 eV per atom and volumes by 1.7% on average. Its competing phases and elements may have used any of our builds. Put on one zero, their energies agreed within 0.13 meV per atom in nine of ten, but about one magnetic run in fifty ended in another state."}}, "run_times": {"relaxation_and_ground_state": ["The learned potential PET-MAD, first guess at the structure, which DFT may not use (10 atoms): 13 s on 4 vCPUs (AMD EPYC).", "r²SCAN+rVV10 single point, 3 runs (10 atoms): from 8 s (75 k-points) to 13 s (3×3×3 k-mesh, spin-polarised) on 4 vCPUs (Intel Xeon), summing to 33 s.", "r²SCAN+rVV10 relaxation (10 atoms, 75 k-points, 6 steps): 10 s on 16 vCPUs (AMD EPYC).", "r²SCAN+rVV10 single point with band energies (10 atoms, 75 k-points, bands at 59 k-points): 6 s on 16 vCPUs (AMD EPYC).", "r²SCAN+rVV10 single point with band energies (10 atoms, 75 k-points, bands at 3 k-points): 14 s on 4 vCPUs (Intel Xeon).", "r²SCAN+rVV10+SOC single point with band energies, 2 runs (10 atoms, 75 k-points): 10 s (bands at 7 k-points) and 14 s (with a search for the band edges over many further k-points) on 16 vCPUs (Intel Xeon).", "Together these used 15 vCPU-minutes."]}}